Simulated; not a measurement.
{"subject": "A step of wet etching: the Si–Ge bond of Si(GeH₃)(OH)₂–GeH₃, attacked in water by HO₂⁻, as an oxidant, with no further water molecules", "context": "The cluster is a free molecule that stands for one site of SiGe, with no lattice to hold it. The etchant is met in the SC-1 clean. Clusters and etchants are crossed systematically, so this needn't be a workable etch, and one step's rate isn't a film's etch rate.", "cluster_smiles": "O[Si:1](O)([GeH3])[GeH3:2]", "etchant_smiles": "[O-:3][OH:4]", "numbered_atoms": "1 is the centre, 2 leaves it, and 3 or an atom like it attacks, and parts from 4. Protons on N, O, S and halogens are free to move, so the names are of the starting forms.", "total_charge": -1, "method": {"search": "A learned potential (OrbMol-v2), with a correction for the solvent that we fitted to DFT, searched at random for the complexes, intermediates and saddles, with protons passing directly or by way of the other molecules. It kept only paths on which the named etchant breaks the named bond, though a water may bind the centre too, and which leave the cluster's other bonds whole. So an attack by another of the molecules, on another bond or on a capping group may be faster. Most of that search ran on a quicker network that we taught to copy the potential, which then refined the lowest. All structures are closed shells, so no path by way of radicals, or of the solid's own electrons and holes, was searched.", "structures_and_vibrations": "B3LYP-D4 in PySCF, in a C-PCM continuum of water with SMD's radii (but at least 2 Å for metals), then converged the lowest candidates, followed each saddle downhill to both its ends by relaxations in short steps, and gave the vibrations, by differences of its forces. Its basis is def2-SVP on H to F, and def2-TZVP on heavier atoms without the main groups' f functions, with diffuse functions on N, chalcogens and halogens. Every structure, vibration and energy here is from DFT or beyond. ", "energies": "Final energies are single points by PySCF, in the def2-TZVPD basis with density fitting, in SMD's continuum of water at 25 °C, with SMD18's radii for Br and I and at least 2 Å for each metal. Elements past Kr have def2's scalar-relativistic core potentials, and there is no other relativity, no spin–orbit coupling and no counterpoise correction. The second continuum is C-PCM, with 1.2 times the van der Waals radii (1.32 Å for H, and at least 2.4 Å for metals) and no surface tensions. The values in a vacuum are on the same structures. There most ions with two or more negative charges don't bind their last electrons, which only the basis holds in. CCSD(T) is a composite estimate of its basis limit in a vacuum, with ωB97M-V's solvation energy added: Hartree–Fock in quadruple zeta, MP2's correlation extrapolated from triple and quadruple zeta (both by PySCF), and Psi4's DLPNO-CCSD(T) less its local MP2 in triple zeta, with its normal cut-offs, but for a tight one on pairs and looser ones on triples. The bases are jun-cc-pV(n+d)Z for H, B to F and Al to Cl, cc-pwCVnZ for the d block, and aug-cc-pwCVnZ less its highest diffuse shell for the heavier p block, with core potentials from Cu on. The d block's outer cores and the heavier p block's d shells are correlated, and other cores are frozen. On 14 small reactions of ours, the local approximation was 0.014 eV (0.6% of their mean size) from canonical CCSD(T) on average, and at most 0.04 eV (3%), and bound every complex a little too weakly.", "charges_and_bond_orders": "Charges, Wiberg's bond orders (both in intrinsic atomic orbitals) and frontier levels are ωB97M-V's in SMD. Atoms are numbered by their lines in that point's own structure, and angles are in degrees.", "free_energies": "A free energy adds to each method's energy the zero-point and thermal terms of a rigid rotor and harmonic oscillator, with Grimme's free-rotor entropy for soft modes, at 1 mol/L. Each state is the lowest arrangement that was found for it, with no symmetry number or entropy of conformers, so values are for one bond. Changes of conformer and of hydrogen bonds, the moves of protons away from an intermediate's centre or within the reactants' and products' complexes, and a metal's uptake of water are all taken to be fast.", "barriers_and_rates": "The barrier is the largest rise in free energy along the path, from the separate reactants, their complex, or any intermediate that is reached before that rise's top. B3LYP-D4, with estimated thermal terms, judges which minima off the path are so reached. But where such a minimum seemed deep enough to raise the barrier, and its way in lay within about 30 kJ/mol of that top, ωB97M-V at 25 °C settles it for all methods. Every method's barrier is along the path that is lowest by ωB97M-V, which needn't be its own lowest. Rates are Eyring's, with no tunnelling or recrossing. The continuum is that of pure water at 25 °C at every temperature, which is a rough stand-in for a hot or concentrated bath, and its own entropy is counted in the energy. Bringing molecules together costs a gas's entropy here, so a barrier from the separate reactants probably grows too fast with temperature, by roughly 15 kJ/mol in 100 K, and these rates give no reliable activation energy."}, "known_errors": "These calculations missed their check against measurements, in every method. On 31 measured rates of molecules in water, ωB97M-V's barriers are 13 kJ/mol (17%) off on average, which is over a hundredfold in rate. It orders 49 of 53 clearly different pairs of molecules' rates rightly, but its differences are about as far off as the measured ones are large. Against 19 etch rates of Si, Ge and their compounds, each taken as one site's barrier, it's 27 kJ/mol (30%) off, and orders only 16 of 21 clear pairs rightly, so it doesn't predict selectivities. Its 22 activation energies are 30 kJ/mol (51%) too low on average. No molecule tested an oxidation, fluoride's attack on Si, or any bond of Si or Ge but Si–O, and nothing tested HfO₂, ZrO₂, a low-k film or any III–V compound but AlN. For bonds of Ge, ωB97M-V rightly makes SiGe slower than Si in TMAH, but with a barrier 40 kJ/mol (46%) too high. That of Ge in H₂O₂ is 57 (83%) too high, which wrongly makes it slower than Si there, though it really etches far faster. The continuum alone hydrates a small ion too weakly, so with few waters the separate reactants lie too high, by tens of kJ/mol where there are none, and the levels above them are too low. The barrier can still be much higher, with so little water to carry a proton or hydrate the group that leaves. In our oxidations by peroxides, ωB97M-V is on average 14 kJ/mol (about 12% of the barrier) above CCSD(T) at 100 highest saddles whose O–O is over 1.7 Å, by up to 49, but on average level with it at 292 shorter ones. So a barrier with a long O–O is probably too high, and its choice between two mechanisms with unlike O–O lengths is unreliable. The products' complex is the lowest oxidised form that was found, which may lie further steps beyond the last saddle. In our own tests, three new searches in place of the one, with an earlier and less thorough way of following them up, moved 102 barriers by 4 kJ/mol (6%) on average, 13 of them by over 10, and by at most 26. Converging and vibrating the structures again in a triple-zeta basis on every atom moved 21 smaller cases' barriers by 1.2 kJ/mol (1.4%) on average, and by at most 4. The forces leave out the grid's response. Adding it, on a finer grid, moved 34 structures' free energies by 0.3 kJ/mol on average (0.4% of a typical barrier), and by at most 3.", "separate_reactants": {"about": "The zero of every level is the cluster alone at 1 mol/L, and the etchant together with its waters at 1 mol/L, each in the continuum.", "cluster": {"centre": "Si2", "centre's_charge": 1.14, "centre's_neighbours": [{"atoms": "Si2–Ge5", "group": "GeH₃, which leaves", "length_ang": 2.399, "bond_order": 0.91, "charge": 0.15}, {"atoms": "Si2–O1", "group": "OH", "length_ang": 1.664, "bond_order": 0.75, "charge": -0.91, "hydrogen_bonds_accepted": 0, "angle_from_the_leaving_atom": 110}, {"atoms": "Si2–O3", "group": "OH", "length_ang": 1.664, "bond_order": 0.75, "charge": -0.91, "hydrogen_bonds_accepted": 0, "angle_from_the_leaving_atom": 110}, {"atoms": "Si2–Ge4", "group": "GeH₃", "length_ang": 2.386, "bond_order": 0.94, "charge": 0.19, "angle_from_the_leaving_atom": 115}], "highest_filled_eV": -9.09, "lowest_empty_eV": 0.843}, "etchant_with_its_waters": {"molecules": "HO₂⁻", "highest_filled_eV": -8.118}}, "mechanism": "oxidation in several steps", "lowest_path_found": [{"point": "the reactants' complex", "molecules": "Ge₂SiH₇O₂⁻ + H₂O₂", "free_energy_at_25_C_kJ_per_mol": {"ωB97M-V": -27.1, "PBE0-D3(BJ)": -34.4, "r²SCAN-D4": -41.7, "LC-ωPBE-D3(BJ)": -23.9, "CCSD(T)": -30.7, "ωB97M-V in C-PCM": -54.4}, "energy_without_thermal_terms_by_ωB97M-V_kJ_per_mol": -74.5, "centre": "Si2", "centre's_charge": 1.19, "centre's_neighbours": [{"atoms": "Si2–Ge5", "group": "GeH₃, which leaves", "length_ang": 2.415, "bond_order": 0.84, "charge": 0.08}, {"atoms": "Si2–O1", "group": "OH", "length_ang": 1.682, "bond_order": 0.69, "charge": -0.94, "hydrogen_bonds_accepted": 0, "angle_from_the_leaving_atom": 107}, {"atoms": "Si2–O3", "group": "O", "length_ang": 1.597, "bond_order": 0.99, "charge": -1.11, "hydrogen_bonds_accepted": 1, "angle_from_the_leaving_atom": 111}, {"atoms": "Si2–Ge4", "group": "GeH₃", "length_ang": 2.407, "bond_order": 0.88, "charge": 0.12, "angle_from_the_leaving_atom": 108}]}, {"point": "saddle 1", "what": "Between the two ends of its descents, Si2–O6 forms and H8 moves from O6 to O1.", "unstable_mode_per_cm": "129i", "that_mode_mostly_changes": ["Si2–O6"], "free_energy_at_25_C_kJ_per_mol": {"ωB97M-V": 3.6, "PBE0-D3(BJ)": 4.8, "r²SCAN-D4": -5.0, "LC-ωPBE-D3(BJ)": 11.4, "CCSD(T)": 5.7, "ωB97M-V in C-PCM": -24.4}, "energy_without_thermal_terms_by_ωB97M-V_kJ_per_mol": -48.9, "centre": "Si2", "centre's_charge": 1.19, "centre's_neighbours": [{"atoms": "Si2–Ge5", "group": "GeH₃, which leaves", "length_ang": 2.391, "bond_order": 0.88, "charge": 0.14}, {"atoms": "Si2–O1", "group": "OH", "length_ang": 1.673, "bond_order": 0.73, "charge": -0.92, "hydrogen_bonds_accepted": 0, "angle_from_the_leaving_atom": 115}, {"atoms": "Si2–O3", "group": "OH", "length_ang": 1.661, "bond_order": 0.76, "charge": -0.93, "hydrogen_bonds_accepted": 0, "angle_from_the_leaving_atom": 115}, {"atoms": "Si2–Ge4", "group": "GeH₃", "length_ang": 2.415, "bond_order": 0.87, "charge": 0.12, "angle_from_the_leaving_atom": 107}, {"atoms": "Si2–O6", "group": "O(O)", "length_ang": 2.469, "bond_order": 0.15, "charge": -0.68, "hydrogen_bonds_accepted": 0, "angle_from_the_leaving_atom": 76}]}, {"point": "intermediate 1", "what": "an adduct", "molecules": "Ge₂SiH₉O₄⁻", "free_energy_at_25_C_kJ_per_mol": {"ωB97M-V": -40.1, "PBE0-D3(BJ)": -40.1, "r²SCAN-D4": -55.7, "LC-ωPBE-D3(BJ)": -26.2, "CCSD(T)": -43.6, "ωB97M-V in C-PCM": -72.7}, "energy_without_thermal_terms_by_ωB97M-V_kJ_per_mol": -90.2, "centre": "Si2", "centre's_charge": 1.3, "centre's_neighbours": [{"atoms": "Si2–Ge5", "group": "GeH₃, which leaves", "length_ang": 2.438, "bond_order": 0.8, "charge": 0.09}, {"atoms": "Si2–O1", "group": "OH", "length_ang": 1.692, "bond_order": 0.69, "charge": -0.92, "hydrogen_bonds_accepted": 0, "angle_from_the_leaving_atom": 123}, {"atoms": "Si2–O3", "group": "OH", "length_ang": 1.7, "bond_order": 0.67, "charge": -0.91, "hydrogen_bonds_accepted": 0, "angle_from_the_leaving_atom": 122}, {"atoms": "Si2–Ge4", "group": "GeH₃", "length_ang": 2.528, "bond_order": 0.7, "charge": -0.02, "angle_from_the_leaving_atom": 91}, {"atoms": "Si2–O6", "group": "O(O)", "length_ang": 1.793, "bond_order": 0.52, "charge": -0.58, "hydrogen_bonds_accepted": 0, "angle_from_the_leaving_atom": 82}]}, {"point": "saddle 2", "what": "Between the two ends of its descents, Ge5–O6 forms, Si2–Ge5 breaks, O6–O7 breaks and H8 moves from O1 to O7.", "unstable_mode_per_cm": "446i", "that_mode_mostly_changes": ["O6–O7", "Ge5–O6"], "free_energy_at_25_C_kJ_per_mol": {"ωB97M-V": -16.5, "PBE0-D3(BJ)": -27.4, "r²SCAN-D4": -61.8, "LC-ωPBE-D3(BJ)": 10.1, "CCSD(T)": -30.0, "ωB97M-V in C-PCM": -50.3}, "energy_without_thermal_terms_by_ωB97M-V_kJ_per_mol": -61.0, "centre": "Si2", "centre's_charge": 1.35, "centre's_neighbours": [{"atoms": "Si2–Ge5", "group": "GeH₃(O), which leaves", "length_ang": 2.533, "bond_order": 0.62, "charge": 0.11}, {"atoms": "Si2–O1", "group": "OH", "length_ang": 1.69, "bond_order": 0.69, "charge": -0.93, "hydrogen_bonds_accepted": 0, "angle_from_the_leaving_atom": 129}, {"atoms": "Si2–O3", "group": "OH", "length_ang": 1.687, "bond_order": 0.69, "charge": -0.93, "hydrogen_bonds_accepted": 0, "angle_from_the_leaving_atom": 118}, {"atoms": "Si2–Ge4", "group": "GeH₃", "length_ang": 2.464, "bond_order": 0.76, "charge": 0.05, "angle_from_the_leaving_atom": 91}, {"atoms": "Si2–O6", "group": "O(Ge)(O)", "length_ang": 1.737, "bond_order": 0.59, "charge": -0.59, "hydrogen_bonds_accepted": 0, "angle_from_the_leaving_atom": 70}], "other_changing_bonds": [{"atoms": "Ge5–O6", "length_ang": 2.533, "bond_order": 0.17}, {"atoms": "O6–O7", "length_ang": 1.646, "bond_order": 0.79}]}, {"point": "the products' complex", "molecules": "Ge₂SiH₇O₃⁻ + H₂O", "free_energy_at_25_C_kJ_per_mol": {"ωB97M-V": -498.1, "PBE0-D3(BJ)": -482.0, "r²SCAN-D4": -498.7, "LC-ωPBE-D3(BJ)": -489.8, "CCSD(T)": -506.5, "ωB97M-V in C-PCM": -515.0}, "energy_without_thermal_terms_by_ωB97M-V_kJ_per_mol": -545.0, "centre": "Si2", "centre's_charge": 1.56, "centre's_neighbours": [{"atoms": "Si2–Ge5", "group": "GeH₃(O), which leaves", "length_ang": 3.148, "bond_order": 0, "charge": 0.82}, {"atoms": "Si2–O1", "group": "O(Ge)", "length_ang": 1.655, "bond_order": 0.7, "charge": -1.0, "hydrogen_bonds_accepted": 0}, {"atoms": "Si2–O3", "group": "OH", "length_ang": 1.677, "bond_order": 0.68, "charge": -0.93, "hydrogen_bonds_accepted": 0}, {"atoms": "Si2–Ge4", "group": "GeH₃", "length_ang": 2.402, "bond_order": 0.81, "charge": 0.04}, {"atoms": "Si2–O7", "group": "O", "length_ang": 1.583, "bond_order": 1.02, "charge": -1.15, "hydrogen_bonds_accepted": 1}], "imaginary_modes_counted_as_real_per_cm": ["6i"]}], "barrier": {"at_25_C_kJ_per_mol": {"ωB97M-V": 30.7, "PBE0-D3(BJ)": 39.2, "r²SCAN-D4": 36.7, "LC-ωPBE-D3(BJ)": 36.2, "CCSD(T)": 36.4, "ωB97M-V in C-PCM": 30.0}, "range_over_the_methods_kJ_per_mol": 9.2, "that_range_as_percent_of_ωB97M-V's_barrier": 30, "by_ωB97M-V_it_runs": "from the reactants' complex to saddle 1", "its_parts_by_ωB97M-V_kJ_per_mol": {"energy_in_a_vacuum": 17.9, "the_continuum": 7.8, "zero_point_energy": 0.6, "thermal_enthalpy": -2.5, "minus_T_times_entropy": 6.8}, "the_same_rise_by_the_structures'_B3LYP-D4_kJ_per_mol": 41.0}, "rates": [{"celsius": 25, "barrier_by_ωB97M-V_kJ_per_mol": 30.7, "log10_of_the_rate_per_second_with_1_mol_per_L_of_etchant": {"ωB97M-V": 7.4, "PBE0-D3(BJ)": 5.9, "r²SCAN-D4": 6.4, "LC-ωPBE-D3(BJ)": 6.4, "CCSD(T)": 6.4, "ωB97M-V in C-PCM": 7.5}, "log10_of_the_dilute_rate_constant_from_the_separate_reactants_by_ωB97M-V_L_per_mol_s": "so high that the reactants' meeting would limit it"}, {"celsius": 80, "barrier_by_ωB97M-V_kJ_per_mol": 31.5, "log10_of_the_rate_per_second_with_1_mol_per_L_of_etchant": {"ωB97M-V": 8.2, "PBE0-D3(BJ)": 6.9, "r²SCAN-D4": 7.3, "LC-ωPBE-D3(BJ)": 7.5, "CCSD(T)": 7.4, "ωB97M-V in C-PCM": 8.3}}], "net_reaction": {"about": "That bond's reaction with the neutral reagent, between separate molecules in the continuum with no explicit water, each at 1 mol/L but for water, which is pure. The path's own products may differ from these, as by taking up water. Against eight measured equilibria, ωB97M-V's net reactions are 28 kJ/mol (109%) too favourable for the four in which HF replaces a borate's OH, and 6 (47%) off on average for the rest.", "smiles": "OO + O[Si](O)([GeH3])[GeH3] >> O + O[Si](O)([GeH3])[O][GeH3]", "free_energy_at_25_C_kJ_per_mol": {"ωB97M-V": -470.1, "PBE0-D3(BJ)": -449.2, "r²SCAN-D4": -461.9, "LC-ωPBE-D3(BJ)": -463.4, "CCSD(T)": -476.9, "ωB97M-V in C-PCM": -467.3}, "energy_without_thermal_terms_by_ωB97M-V_kJ_per_mol": -485.3}, "other_saddles_or_held_points": {"about": "These are the structures' own B3LYP-D4 energies, with no thermal terms, above the reactants' complex. None is on the paths above.", "list": [{"between": ["intermediate 1", "a side reaction's product"], "is_a_saddle": true, "energy_kJ_per_mol": 13.8, "changing_bonds_ang": ["Si–O 1.72", "Si–Ge 2.50", "Si–O 1.77", "Ge–O 2.70", "O–O 1.51"]}]}, "starts_in_the_search": 10981, "series": ["Si–GeH₃, with OH or GeH₃ on the centre, in which what changes is the number of GeH₃ groups on the centre", "Si(GeH₃)–GeH₃, with H or OH on the centre, in which what changes is the number of OH groups on the centre", "Si(GeH₃)–GeH₃, with OH or F on the centre, in which what changes is the number of F groups on the centre", "M(OH)₂ with two M′H₃ groups, one of which leaves, in which what changes is the elements M and M′", "Si(GeH₃)(OH)₂–GeH₃ with each etchant"], "structures_ang": {"the separate cluster": ["O -1.335 -1.035 1.150", "Si -0.541 0.064 0.185", "O -1.574 1.255 -0.349", "Ge 1.015 1.164 1.622", "Ge 0.428 -1.064 -1.697", "H -1.884 -1.717 0.731", "H -2.167 1.060 -1.092", "H 0.290 1.842 2.804", "H 2.030 0.153 2.190", "H 1.793 2.245 0.845", "H 1.190 -0.071 -2.600", "H 1.421 -2.152 -1.238", "H -0.665 -1.744 -2.552"], "the reactants' complex": ["O 0.438 0.890 -1.237", "Si -0.025 0.283 0.262", "O 1.200 -0.381 1.041", "Ge -0.993 2.177 1.388", "Ge -1.771 -1.333 -0.154", "O 3.133 -1.131 -0.412", "O 2.590 -0.918 -1.734", "H 1.158 0.352 -1.631", "H 2.345 -0.829 0.206", "H -1.630 1.775 2.741", "H 0.048 3.282 1.707", "H -2.118 2.858 0.569", "H -2.353 -1.944 1.147", "H -1.266 -2.535 -0.997", "H -2.986 -0.753 -0.926", "H 2.229 -1.792 -1.969"], "saddle 1": ["O 0.591 1.226 -1.493", "Si 0.201 0.456 -0.060", "O 1.467 0.107 0.958", "Ge -0.844 2.281 1.127", "Ge -1.437 -1.275 -0.242", "O 1.307 -1.297 -1.401", "O 2.416 -1.826 -0.594", "H 1.096 0.587 -2.034", "H 2.004 -0.649 0.613", "H -1.359 1.852 2.526", "H 0.081 3.503 1.376", "H -2.087 2.840 0.385", "H -2.789 -0.916 0.439", "H -0.958 -2.588 0.424", "H -1.778 -1.605 -1.714", "H 2.089 -2.697 -0.309"], "intermediate 1": ["O 1.572 0.960 0.638", "Si 0.373 0.156 -0.243", "O -0.216 0.989 -1.602", "Ge -1.345 1.130 1.335", "Ge -0.354 -2.108 0.298", "O 1.514 -0.723 -1.309", "O 2.350 0.165 -2.154", "H 2.473 0.764 0.336", "H -0.828 1.717 -1.422", "H -2.809 0.599 1.187", "H -1.042 0.879 2.848", "H -1.541 2.684 1.275", "H -1.761 -2.356 -0.314", "H 0.505 -3.330 -0.129", "H -0.559 -2.249 1.831", "H 1.666 0.723 -2.575"], "saddle 2": ["O -0.327 -1.946 -0.262", "Si -0.351 -0.256 -0.269", "O -1.755 0.370 -0.964", "Ge -1.240 -0.187 2.027", "Ge 1.502 1.350 0.365", "O 0.741 -0.051 -1.604", "O 0.375 -1.007 -2.893", "H 0.015 -2.298 -1.103", "H -1.662 0.616 -1.898", "H -2.425 -1.162 2.312", "H -1.774 1.213 2.447", "H -0.185 -0.535 3.118", "H 2.698 0.555 0.960", "H 0.981 2.232 1.541", "H 2.122 2.354 -0.644", "H 1.284 -1.250 -3.132"], "the products' complex": ["O -0.855 0.982 -0.890", "Si -0.902 -0.621 -0.477", "O -2.055 -1.193 -1.552", "Ge 1.220 -1.541 -1.125", "Ge -0.273 2.418 0.054", "O 0.566 -0.157 2.833", "O -1.212 -0.921 1.045", "H 1.022 0.594 2.427", "H -2.313 -2.119 -1.432", "H 1.304 -3.081 -0.952", "H 2.392 -0.970 -0.284", "H 1.605 -1.271 -2.604", "H -0.247 3.563 -0.967", "H 1.130 2.088 0.595", "H -1.274 2.675 1.192", "H -0.109 -0.443 2.139"]}, "run_times": ["search by a learned potential (OrbMol-v2) plus a model of solvation, 3 runs (13 to 16 atoms): 92 to 859 s each on 16 vCPUs (AMD EPYC, Intel Xeon).", "convergence of saddles, with the descents to their ends, by B3LYP-D4 in C-PCM water, in PySCF, 2 runs (16 atoms): 495 to 778 s each on 8 vCPUs (AMD EPYC, Intel Xeon).", "relaxation of the lowest candidates by B3LYP-D4 in C-PCM water, in PySCF, 3 runs (16 atoms): 289 to 348 s each on 8 vCPUs (AMD EPYC, Intel Xeon).", "vibrations by B3LYP-D4 in C-PCM water, in PySCF, 7 runs (13 to 16 atoms): 135 to 293 s each on 16 vCPUs (AMD EPYC, Intel Xeon).", "relaxation of the lowest candidates by B3LYP-D4 in C-PCM water, in PySCF, 5 runs (3 to 14 atoms): 15 to 197 s each on 4 vCPUs (AMD EPYC).", "search by a learned potential (OrbMol-v2) plus a model of solvation, 3 runs (3 to 4 atoms): 10 to 60 s each on 4 vCPUs (AMD EPYC).", "vibrations by B3LYP-D4 in C-PCM water, in PySCF, 3 runs (3 to 4 atoms): 7 to 13 s each on 4 vCPUs (AMD EPYC).", "def2-TZVPD single points in PySCF, in four functionals in SMD water, and in ωB97M-V also in C-PCM and a vacuum, 10 runs (3 to 16 atoms): 17 to 372 s each on 4 vCPUs (AMD EPYC, Intel Xeon)."]}